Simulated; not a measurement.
{"formula": "Cu3Fe2(SeO3)6", "space_group": "P2_1/c", "property": "magnetic ordering temperature, exchange couplings and magnons", "method": {"name": "r²SCAN+U (U = 3 eV on Cu and 2.5 eV on Fe) fit to collinear orders' energies, with a classical Monte Carlo", "program": "The DFT code and UppASD 6.0.2", "known_error": "On oxides and fluorides with a U it was mostly too low, and came within a quarter of the measured ordering temperature for 7 of 9 in our first test but only 1 of 11 in a second, where it gave 0.1 to 2 times the measured one, and it was far too high for a ferromagnetic iodide."}, "notes": ["These values belong to the calculated collinear order, which may well not be the real one, and another order would have others.", "The couplings are from the energies of collinear orders, with the relaxed crystal held. 22 runs were made, in cells of up to 116 atoms. The k-meshes have 6 to 12 points.", "Without a U, this fit gave KCuF₃ five times its measured temperature, so with spins on Cu its temperatures may be far too high.", "The model leaves out anisotropy, which can hold a collinear order against a small gain.", "The Curie–Weiss temperature is much rougher than an ordering temperature, and can have the wrong sign where couplings compete.", "A coupling's neighbours are the number of such pairs that an atom of its first site has, on average.", "With a U the couplings and magnons may still be too strong. Classical spins order too low, which can hide that in the temperature.", "An element's sites are numbered as they come in the structure.", "The remaining notes are on the crystal's structure and ground state.", "In our tests on ten oxides and oxychlorides of divalent Cu, the gap in r²SCAN with a U missed measured ones by 0.4 eV on average, and was from 1.0 too narrow to 0.4 too wide.", "r²SCAN+U can choose the wrong magnetic order, or give one to a crystal that really has none.", "Where Cu is beyond divalent, the gap and the moments can be false: r²SCAN with a U gave both to LaCuO₃, whose films are paramagnetic metals (Wang et al., arXiv:2504.07369, 2025)."], "caution": "Some of these results are doubtful; see the notes after them.", "structure": {"cell": {"a": 12.476, "b": 8.238, "c": 7.652, "beta": 96.08}, "sites": [["Cu", "2a", 0, 0, 0], ["Cu", "4e", 0.1193, 0.1244, 0.367], ["Fe", "4e", 0.3244, 0.5064, 0.1318], ["Se", "4e", 0.1045, 0.6878, 0.1853], ["Se", "4e", 0.2832, 0.0978, 0.0525], ["Se", "4e", 0.4561, 0.6992, 0.8589], ["O", "4e", -0.0019, 0.7328, 0.5434], ["O", "4e", 0.0173, 0.5368, 0.2451], ["O", "4e", 0.1759, 0.0347, 0.1531], ["O", "4e", 0.1724, 0.5935, 0.0352], ["O", "4e", 0.2475, 0.0138, 0.8534], ["O", "4e", 0.2479, 0.1995, 0.5077], ["O", "4e", 0.3688, 0.734, 0.1875], ["O", "4e", 0.3885, 0.5283, 0.9092], ["O", "4e", 0.4454, 0.1143, 0.7534]], "relaxed_in": "r²SCAN+U (U = 3 eV on Cu and 2.5 eV on Fe)", "starting_structure": "a measured one from the Crystallography Open Database"}, "values": {"neel_temperature_K": null, "mean_field_temperature_K": null, "curie_weiss_temperature_K": -67, "model_keeps_the_order": false, "magnon_bandwidth_meV": null, "mean_spins_with_what_they_induce_μB": {"Cu1": 1.0, "Cu2": 1.0, "Fe": 5.0}, "chief_couplings": [{"pair": "Cu1–Cu2", "distance_Å": 3.2, "neighbours": 2, "spins": "parallel", "J_meV": 2.6}, {"pair": "Cu1–Cu2", "distance_Å": 3.63, "neighbours": 2, "spins": "opposed", "J_meV": -8.8}, {"pair": "Cu2–Fe", "distance_Å": 3.27, "neighbours": 1, "spins": "opposed", "J_meV": -6.9}, {"pair": "Cu2–Fe", "distance_Å": 5.62, "neighbours": 1, "spins": "opposed", "J_meV": -3.5}, {"pair": "Cu2–Cu2", "distance_Å": 4.3, "neighbours": 1, "spins": "parallel", "J_meV": 4.2}, {"pair": "Cu2–Cu2", "distance_Å": 5.28, "neighbours": 2, "spins": "opposed", "J_meV": -1.1}, {"pair": "Fe–Fe", "distance_Å": 5.02, "neighbours": 1, "spins": "parallel", "J_meV": -5.3}, {"pair": "Fe–Fe", "distance_Å": 5.55, "neighbours": 2, "spins": "opposed", "J_meV": -6.7}, {"pair": "Fe–Fe", "distance_Å": 5.7, "neighbours": 2, "spins": "opposed", "J_meV": 2.6}, {"pair": "Cu1–Cu1", "distance_Å": 5.62, "neighbours": 4, "spins": "opposed", "J_meV": -4.3}]}, "ground_state": {"method": "r²SCAN+U", "program": "dft", "energy_above_hull_meV_per_atom": 0, "magnetic_order": "antiferromagnetic"}, "notes_on_the_results": {"notes": ["They are fitted to E = −Σ J e·e over pairs of unit vectors, so a positive J favours parallel spins. There are 16 couplings, out to 5.8 Å, which take in those of longer bonds. Of the couplings, 6 are too small to tell from none, and taken as none. The fit misses the energies by 0.62 meV per spin, where those energies span 24 meV per spin. So large a misfit could hide weak couplings that matter, so the results are rough.", "All of one atom's couplings add up to: Cu1 +40.1, Cu2 +28.4, Fe +13.2 meV. In such a sum each counts as positive where it favours this order. In the model, parallel spins lie 23 meV per spin above this order, with the structure held.", "Cooled in UppASD, the model ends in another collinear order, 2.1 meV per spin below this order. That gain is 14.6% of the cooled state's energy. In that state the Fe–Fe pairs at 5.02 Å that are parallel in this order have a mean cosine of −1.00.", "In a classical Monte Carlo (UppASD) the cooled state orders at 72 K, against 121 K in mean field. Since that state isn't the collinear order that was calculated, neither of its temperatures is given as a value.", "With the same couplings, quantum spins that all had one S would have mean-field and Curie–Weiss temperatures (S + 1)/S times as large as these classical ones. But the model's moments differ in size, and if the real spins do too, no such factor holds."]}, "run_times": {"this_property": ["r²SCAN+U single point, 22 runs (spin-polarised): from 22 s (58 atoms, 12 k-points) to 75 s (116 atoms, 8 k-points) on 16 vCPUs (AMD EPYC), summing to 16 min.", "UppASD, classical Heisenberg Monte Carlo temperature scan with the model's ground state (10 spins and 36 couplings per cell, supercells of some thousands of spins): 22 s on 16 vCPUs (AMD EPYC).", "Together these used 4.3 vCPU-hours."]}}